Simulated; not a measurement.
{"material": "amorphous SiO₂/largely crystalline HfO₂ with an oxide layer of 50% Ca and 50% Sc", "family": "dipole layers between amorphous silica and largely crystalline hafnia", "design": {"dopant": "Sc", "codopant": "Ca", "share": 50}, "added_cations_1e14_per_cm2": {"Ca": 3.63, "Sc": 3.63}, "method": "Learned potentials made this structure. NEP89 quenched the two films, and PET-MAD relaxed them, and then, with every mass set to 25 u, melted the middle of the stack at 5000 K, held it at 3200 K for 4.5 ps, cooled it to 1400 K in 9 ps and then to 100 K, and relaxed it. r²SCAN at 500 eV (PAW, Γ point, dipole correction) then relaxed it for up to 12 steps, towards 0.12 eV/Å. Atoms tagged 0 stayed where the potentials put them, and those tagged 2 moved as one body. The undoped stacks' and crystalline oxides' values were calculated beforehand in the DFT code, with the same PAW files. A threshold shift is the vacuum step of a blank, which is the same stack with a layer of HfO₂, less this stack's.", "check_against_measurements": "This method missed its check: for six elements, differences between mean shifts were 0.32 V off, where 0.25 was allowed and predicting no change gives 0.44. That supports a large change's direction, and not its size. The other quantities are unchecked. No measured shift was compared for Ca. Measured with Sc alone, in other stacks: −0.05 V for a whole film of its oxide, with fixed charge taken out (Adachi et al., ECS Transactions 11(4), 157, 2007).", "limits": "There is no silicon channel, gate metal or fixed charge, and the layer was put at the interface by hand. The potentials have no explicit long-range electrostatics. PET-MAD's energies favour large dipoles more than r²SCAN's do, so it probably exaggerates differences between layers. The slab's free faces can set its gap. The melt's height is fixed by an assumed volume for each oxide, which the added thickness mostly repeats.", "note": "This is one small glass. Its step scatters from glass to glass by 0.6 to 1.2 V, depending on the layer, so only the mean of many is a prediction. A state's shares are as the DFT code divides it among the atoms, and another division would give other shares.", "zero_of_the_shifts": "The blank only adds HfO₂ to HfO₂, which should shift nothing, yet its vacuum step lies 0.26 ± 0.05 V from that of the stack with no layer, for an unknown cause. So the zero of these shifts is unsure by about that much, and those from the blank were mostly more negative than the measured ones.", "threshold_shift_of_all_cells_V": {"mean": -0.496, "standard_error": 0.076, "cells": 128, "mean_from_the_stack_with_no_layer": -0.231}, "r2SCAN": {"vacuum_step_hafnia_less_silica_eV": 0.321, "slab_gap_eV": 3.572, "highest_filled_state_shares": {"O": 0.93, "Si": 0.0, "Hf": 0.04, "Sc": 0.0, "Ca": 0.02}, "lowest_empty_state_shares": {"O": 0.69, "Si": 0.28, "Hf": 0.0, "Sc": 0.01, "Ca": 0.02}, "threshold_shift_V": -1.289, "largest_force_left_eV_per_angstrom": 0.047, "dopants": {"Ca": {"effective_coordination_number": 4.34, "oxygen_bond_angstrom": 2.333, "share_of_its_oxygens_on_Si": 0.33, "share_of_its_oxygens_on_Hf": 0.6}, "Sc": {"effective_coordination_number": 4.6, "oxygen_bond_angstrom": 2.067, "share_of_its_oxygens_on_Si": 0.4, "share_of_its_oxygens_on_Hf": 0.4}}, "Si_O_Si_bridges": 44, "oxygens_on_one_Si": 8, "O_O_bonds": 0}, "structure_from_the_learned_potentials": {"cell_angstrom": [10.5, 10.5, 29.0], "elements": "O O O Si O O Si O O Si Si Si O O Si Si O Si O Si O Si Si Si O O Si O Si O O O Si Si O O Si O O Si O O Si O O O O O O O O O O Si O Si Si O O Si O O O O O O O O Si O O O O Hf Hf O O O O O O O O Hf Hf O O Hf O O O Hf O O O O Hf Hf O O O O Hf O Hf O O O Hf O Hf Hf O O O O O Hf Hf Hf O O O Hf Hf O O Hf O Hf O O O Hf O Hf O O O O Hf O Hf O Sc Ca O O O O Sc Ca O O O Ca Ca Sc O O O Sc", "tags": "011011110011110001000010000011011101011110111101000011001110011110001010212112212221211212111111112222111222212212111221122122111222221121122211111111111111111111", "positions_angstrom": [[9.99, 1.163, 5.523], [6.702, 1.261, 10.932], [4.62, 5.075, 12.594], [6.334, 0.602, 7.313], [10.475, 8.317, 9.439], [6.372, 7.285, 12.56], [8.375, 3.871, 12.029], [0.471, 9.366, 11.635], [8.33, 4.993, 8.015], [7.31, 4.896, 9.28], [0.08, 1.608, 9.358], [4.21, 8.669, 10.021], [8.346, 9.623, 10.639], [0.866, 2.568, 10.384], [10.016, 8.405, 7.904], [2.273, 7.023, 7.133], [2.165, 5.665, 6.235], [7.704, 6.714, 11.754], [5.89, 4.426, 8.599], [10.462, 2.546, 6.312], [2.137, 4.033, 8.304], [7.879, 7.685, 6.09], [3.811, 3.824, 11.772], [8.198, 4.75, 6.399], [9.816, 9.944, 7.403], [5.176, 10.099, 6.761], [4.969, 8.501, 6.983], [7.59, 0.715, 6.294], [5.336, 0.83, 11.685], [7.305, 6.307, 10.196], [8.616, 7.689, 7.527], [4.524, 2.326, 11.84], [0.917, 3.814, 11.385], [9.329, 9.323, 11.918], [2.608, 6.528, 8.658], [7.868, 3.857, 10.449], [9.007, 10.452, 6.078], [2.265, 3.646, 12.332], [3.682, 4.493, 10.294], [7.774, 0.481, 10.01], [3.128, 0.05, 14.898], [3.49, 7.952, 6.538], [4.777, 6.78, 12.493], [8.89, 7.747, 12.126], [9.044, 1.445, 9.822], [5.763, 0.214, 13.141], [8.546, 9.016, 5.326], [10.024, 3.821, 12.188], [6.987, 0.029, 8.678], [0.841, 7.789, 7.182], [8.214, 6.169, 5.556], [1.482, 3.083, 5.951], [4.319, 7.385, 11.049], [2.448, 3.711, 16.331], [6.249, 7.796, 6.245], [5.566, 3.624, 7.2], [2.427, 5.122, 9.45], [4.266, 7.532, 13.815], [0.951, 0.261, 9.414], [2.477, 4.132, 6.72], [10.492, 2.224, 7.895], [7.711, 2.888, 13.107], [4.705, 10.087, 10.761], [2.602, 8.895, 9.889], [3.754, 3.196, 15.526], [5.664, 2.043, 7.513], [4.088, 3.887, 6.572], [4.992, 8.235, 8.572], [1.066, 9.321, 10.121], [6.736, 4.058, 6.152], [1.18, 5.171, 10.505], [9.41, 3.754, 5.969], [3.55, 0.412, 21.66], [8.935, 0.369, 19.602], [2.137, 5.668, 22.145], [4.938, 5.692, 19.742], [5.429, 3.887, 18.023], [8.758, 2.17, 23.625], [8.76, 9.166, 23.626], [2.405, 5.687, 19.84], [1.022, 0.419, 21.86], [6.273, 3.92, 21.86], [0.7, 9.169, 23.672], [1.119, 5.826, 18.242], [10.054, 0.418, 23.252], [0.091, 3.99, 18.045], [7.672, 0.237, 17.901], [2.138, 9.168, 22.145], [7.078, 5.244, 16.19], [8.759, 5.67, 23.627], [5.204, 9.263, 16.05], [9.14, 3.953, 19.582], [7.592, 2.034, 20.022], [10.287, 0.519, 18.003], [7.656, 9.189, 20.048], [1.267, 2.559, 16.206], [3.814, 7.398, 19.46], [6.452, 2.147, 18.321], [8.801, 7.413, 21.668], [3.508, 9.166, 23.618], [8.802, 0.414, 21.669], [0.699, 2.169, 23.673], [1.067, 9.21, 18.231], [2.363, 0.428, 18.038], [6.48, 5.73, 18.013], [6.274, 0.421, 21.86], [3.548, 3.916, 21.662], [1.02, 3.918, 21.857], [4.801, 7.418, 23.247], [10.169, 9.176, 19.719], [7.39, 9.169, 22.153], [2.136, 2.169, 22.145], [8.033, 3.453, 17.968], [5.947, 2.169, 23.673], [7.669, 5.628, 19.786], [9.263, 1.407, 15.398], [10.41, 7.399, 17.952], [4.801, 0.417, 23.245], [10.054, 3.918, 23.251], [1.103, 2.119, 18.41], [2.395, 2.137, 20.025], [1.023, 7.418, 21.859], [6.275, 7.42, 21.862], [3.981, 3.926, 19.573], [4.801, 3.918, 23.246], [5.948, 5.668, 23.674], [10.181, 5.727, 19.789], [6.18, 9.115, 17.885], [2.416, 9.181, 19.988], [7.388, 2.17, 22.152], [3.506, 2.166, 23.616], [3.508, 5.67, 23.617], [0.701, 5.667, 23.672], [10.054, 7.418, 23.251], [6.323, 1.898, 15.545], [8.971, 7.461, 19.51], [3.55, 7.414, 21.66], [4.967, 2.145, 19.817], [10.16, 2.174, 19.858], [8.799, 3.917, 21.669], [7.389, 5.669, 22.154], [5.948, 9.171, 23.673], [3.753, 0.432, 19.53], [2.453, 7.608, 17.896], [9.141, 10.207, 16.362], [1.064, 0.751, 14.79], [8.008, 5.359, 12.567], [5.056, 0.661, 17.812], [5.133, 7.254, 17.795], [9.086, 10.434, 13.02], [7.715, 1.076, 14.126], [5.85, 4.004, 14.859], [4.922, 9.185, 19.47], [0.591, 9.441, 16.174], [1.85, 5.226, 16.287], [3.047, 8.391, 15.65], [9.219, 3.629, 16.136], [5.991, 8.96, 14.281], [7.647, 7.643, 17.945], [7.639, 9.62, 15.102], [2.729, 3.581, 17.985], [4.476, 1.057, 15.841]]}, "structure_after_r2SCAN": {"cell_angstrom": [10.5, 10.5, 29.0], "elements": "O O O Si O O Si O O Si Si Si O O Si Si O Si O Si O Si Si Si O O Si O Si O O O Si Si O O Si O O Si O O Si O O O O O O O O O O Si O Si Si O O Si O O O O O O O O Si O O O O Hf Hf O O O O O O O O Hf Hf O O Hf O O O Hf O O O O Hf Hf O O O O Hf O Hf O O O Hf O Hf Hf O O O O O Hf Hf Hf O O O Hf Hf O O Hf O Hf O O O Hf O Hf O O O O Hf O Hf O Sc Ca O O O O Sc Ca O O O Ca Ca Sc O O O Sc", "tags": "011011110011110001000010000011011101011110111101000011001110011110001010212112212221211212111111112222111222212212111221122122111222221121122211111111111111111111", "positions_angstrom": [[9.99, 1.163, 5.523], [6.665, 1.163, 10.98], [4.618, 4.949, 12.479], [6.334, 0.602, 7.313], [10.451, 8.283, 9.434], [6.277, 7.193, 12.429], [8.323, 3.854, 12.001], [0.466, 9.287, 11.639], [8.33, 4.993, 8.015], [7.31, 4.896, 9.28], [0.042, 1.591, 9.356], [4.159, 8.605, 9.971], [8.357, 9.583, 10.583], [0.84, 2.552, 10.359], [10.016, 8.405, 7.904], [2.273, 7.023, 7.133], [2.165, 5.665, 6.235], [7.679, 6.697, 11.724], [5.89, 4.426, 8.599], [10.462, 2.546, 6.312], [2.137, 4.033, 8.304], [7.879, 7.685, 6.09], [3.734, 3.752, 11.692], [8.198, 4.75, 6.399], [9.816, 9.944, 7.403], [5.176, 10.099, 6.761], [4.969, 8.501, 6.983], [7.59, 0.715, 6.294], [5.203, 0.778, 11.586], [7.321, 6.307, 10.153], [8.616, 7.689, 7.527], [4.403, 2.254, 11.643], [0.856, 3.804, 11.356], [9.308, 9.292, 11.89], [2.608, 6.528, 8.658], [7.828, 3.83, 10.421], [9.007, 10.452, 6.078], [2.203, 3.639, 12.274], [3.622, 4.486, 10.252], [7.755, 0.455, 10.024], [2.772, -0.078, 14.301], [3.49, 7.952, 6.538], [4.707, 6.63, 12.332], [8.831, 7.747, 12.127], [9.002, 1.448, 9.815], [5.471, 0.2, 13.067], [8.546, 9.016, 5.326], [9.971, 3.744, 12.165], [6.987, 0.029, 8.678], [0.841, 7.789, 7.182], [8.214, 6.169, 5.556], [1.482, 3.083, 5.951], [4.264, 7.261, 10.896], [2.112, 3.557, 15.696], [6.249, 7.796, 6.245], [5.566, 3.624, 7.2], [2.376, 5.129, 9.444], [4.067, 7.375, 13.57], [0.892, 0.231, 9.434], [2.477, 4.132, 6.72], [10.492, 2.224, 7.895], [7.62, 2.907, 13.071], [4.66, 10.025, 10.652], [2.559, 8.865, 9.841], [3.41, 2.98, 14.925], [5.664, 2.043, 7.513], [4.088, 3.887, 6.572], [4.992, 8.235, 8.572], [1.038, 9.284, 10.124], [6.736, 4.058, 6.152], [1.1, 5.164, 10.465], [9.41, 3.754, 5.969], [3.183, 0.283, 21.032], [8.631, 0.28, 19.0], [1.771, 5.54, 21.517], [4.625, 5.559, 19.156], [5.086, 3.832, 17.31], [8.392, 2.041, 22.997], [8.393, 9.037, 22.998], [2.084, 5.535, 19.206], [0.656, 0.29, 21.232], [5.907, 3.792, 21.232], [0.334, 9.041, 23.044], [0.819, 5.696, 17.612], [9.687, 0.29, 22.624], [-0.213, 3.864, 17.432], [7.432, 0.096, 17.322], [1.772, 9.04, 21.518], [6.796, 5.311, 15.639], [8.392, 5.542, 23.0], [4.83, 9.227, 15.637], [8.819, 3.83, 18.964], [7.279, 1.937, 19.373], [10.066, 0.322, 17.47], [7.252, 9.08, 19.403], [0.911, 2.439, 15.566], [3.504, 7.268, 18.88], [6.144, 2.076, 17.635], [8.435, 7.284, 21.04], [3.142, 9.038, 22.99], [8.435, 0.286, 21.041], [0.333, 2.041, 23.045], [0.784, 9.064, 17.705], [2.146, 0.31, 17.357], [6.199, 5.662, 17.468], [5.908, 0.292, 21.232], [3.182, 3.787, 21.034], [0.654, 3.79, 21.229], [4.435, 7.29, 22.619], [9.815, 9.039, 19.154], [7.023, 9.041, 21.525], [1.77, 2.041, 21.517], [7.702, 3.438, 17.342], [5.581, 2.04, 23.046], [7.356, 5.514, 19.222], [8.944, 1.289, 15.142], [10.128, 7.298, 17.357], [4.434, 0.289, 22.618], [9.687, 3.79, 22.623], [0.792, 1.983, 17.772], [2.05, 1.999, 19.392], [0.657, 7.289, 21.231], [5.908, 7.292, 21.234], [3.646, 3.827, 18.939], [4.435, 3.79, 22.618], [5.582, 5.54, 23.046], [9.876, 5.602, 19.156], [5.925, 9.032, 17.548], [2.055, 9.07, 19.368], [7.022, 2.041, 21.524], [3.14, 2.038, 22.988], [3.142, 5.541, 22.989], [0.335, 5.539, 23.044], [9.687, 7.289, 22.623], [6.038, 1.797, 15.369], [8.688, 7.322, 18.914], [3.184, 7.286, 21.033], [4.642, 2.097, 19.174], [9.84, 2.056, 19.214], [8.432, 3.788, 21.041], [7.022, 5.541, 21.526], [5.582, 9.042, 23.045], [3.448, 0.35, 18.937], [2.167, 7.453, 17.298], [8.926, 9.957, 15.883], [0.689, 0.61, 14.183], [8.055, 5.361, 12.512], [4.823, 0.478, 17.364], [4.877, 7.204, 17.304], [9.123, 10.478, 12.914], [7.41, 1.015, 13.961], [5.479, 3.89, 14.725], [4.558, 9.06, 19.028], [0.356, 9.267, 15.596], [1.544, 5.083, 15.641], [2.612, 8.309, 15.112], [8.963, 3.568, 15.518], [5.718, 8.815, 14.014], [7.39, 7.532, 17.369], [7.395, 9.496, 14.653], [2.406, 3.425, 17.34], [4.084, 0.791, 15.38]]}, "run_times": ["melt and quench of 2 cells with the learned potential PET-MAD, 64 runs (162 atoms): 2,606 to 8,072 s each on 4 vCPUs (AMD EPYC, Intel Xeon).", "r²SCAN relaxation, 128 runs (162 atoms): 84 to 991 s each on 16 vCPUs (AMD EPYC, Intel Xeon).", "HSE06 single point, 4 runs (162 atoms): 425 to 813 s each on 16 vCPUs (AMD EPYC, Intel Xeon)."]}